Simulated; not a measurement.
{"film": "amorphous InGaZnO₄ (cooled at 3 K/ps)", "defect": "one added H", "method": "Plane-wave PAW DFT in VASP 6.6.1, with the potentials In_d, Ga_d_GW, Zn, O and H, at 450 eV, in a periodic amorphous cell of about 72 metal atoms, made self-consistent at the one k-point (¼, ¼, ¼). Each run begins with a rough one in PBEsol, which in a charged cell gives a BRMIX warning, as it starts from neutral atoms. Every run is a single point at a structure that r²SCAN relaxed in our DFT code, in a cell that a learned potential had quenched. A defect's structure is a minimum from a search about one site. It needn't be the lowest there, nor its charge the stable one. The cell has one defect for about 100 O, and a uniform background cancels any charge. Its O are matched to the perfect film's by the least movement, which also names any vacant site, and a distance from the defect is from the nearest of that site and its H. r²SCAN and LAK are meta-GGAs, and HSE06 is a screened hybrid. A shift is a core electron's binding energy, as XPS sees it, less its element's mean in the perfect cell. An initial-state shift has no hole, and is that of the depth of r²SCAN's 1s level, for the metals too. A shift with the hole comes from the cost in total energy of taking an electron from one atom's O 1s, In 3d, Ga 2p or Zn 2p shell and out of the cell, while the valence electrons relax, without spin, and the atoms and the other core electrons are held. That cost less the 1s level's depth is set against its mean over eight O, or two atoms of that metal, drawn at random from the perfect cell, and the difference is added to the initial-state shift. A defect's cell is aligned with the perfect one on the levels of the half of the atoms that lie furthest from the defect. The atoms described are any hydroxyl's O, the nearest metal to any H on metal and, where electrons are trapped, the nearby metal or pair of metals whose spheres gain most s electrons in r²SCAN. Beside an H, those must also match the metals that hold the electrons in our DFT code. If that leaves no O or no metal, the most changed one is added, which is that within 4 Å whose 1s level the defect moves most, up or down. In, Ga and Zn count as bonded to O within 2.65, 2.35 and 2.5 Å, and to H within 2.45, 2.2 and 2.25, and H to O within 1.3.", "film's_making": "The film is modelled by 8 cubic, periodic and stoichiometric cells of 168 atoms, with no surface and no hydrogen of their own. A learned potential cooled each from a melt, at 3 K/ps from 1,900 to 700 K, at no pressure. r²SCAN relaxed the cells to zero pressure, though a cube keeps a shear stress of about 1 GPa, and aged them: it put a vacancy (neutral, and +2) or a proton at each O, or a hydride beside each metal atom, relaxed, undid that and relaxed again, and kept any form that was over 0.04 eV lower with no O–O or metal–metal bond. A wider search can still find lower ones. A sputtered or ALD film isn't made so, and its structure may differ.", "known_errors": "An initial-state shift can have the wrong sign beside a defect: in our first 450 or so defects, r²SCAN's hole added 0.4 to 1.0 eV at a hydroxyl, and took 0.3 to 1.0 eV from a metal with trapped electrons, 0.2 ± 0.1 from a hydride's metal and 0.1 ± 0.2 from an O beside a vacancy. Beside a charged defect that was alone, with no free carriers, the shifts would be roughly 0.2 eV higher for each positive charge and lower for each negative one, which can be 100% of them, and that isn't added. The few drawn atoms leave the zero of the shifts with a hole unsure by about 0.04 eV, or 8% of a shift of 0.5 eV. In five defects' cells, a cutoff of 600 eV or four k-points moved r²SCAN's shifts by at most 0.01 eV, or 2% of their mean size. Between gases, such shifts were within about 5% of those of PySCF with all electrons, though each metal had only two or three gases. No larger cell was tried, and no second code has repeated a film.", "lab_check": "Against hydroxyls' measured O 1s shifts in eight crystalline hydroxides and oxyhydroxides, r²SCAN's were 14% (0.16 eV) off on average, mostly too small, which passes our bar of 25%. LAK's and HSE06's were 12% off. In amorphous InGaZnO₄, ZnGa₂O₄ and ZnAl₂O₄, seven separations of O 1s from a metal's line, less the same in that metal's own oxide, were 92% (0.23 eV) off in r²SCAN, which misses that bar, though the sources themselves scatter by 0.1 to 0.3 eV. The shifts of metal–metal bonds in GaSe and InSe had the right sign and were 33% too small, but are too few for a test. No shift at a vacancy or a hydride was checked.", "series": "XPS shifts: added H atoms in amorphous InGaZnO₄ (cooled at 3 K/ps)", "cell": {"name": "cell 5, site 112", "atoms_with_no_defect": "In24 Ga24 Zn24 O96", "side_Å": 12.88, "film's_density_g/cm³": 5.88}, "charge": "+1", "hydrogen_is": "a hydroxyl", "atoms_within_4_Å_of_the_defect_or_described_below,_by_their_numbers_in_this_cell,_xyz_in_Å": "H 168: 0.00 0.00 0.00; O 142: -0.15 -0.96 -0.04; O 128: 1.19 1.96 -0.57; Zn 62: -2.07 -1.15 -0.74; Zn 53: -0.67 -1.74 1.81; In 12: 2.09 -1.63 0.01; O 131: -1.36 1.99 1.14; O 146: 1.44 -1.24 2.08; Zn 48: 0.54 2.50 1.26; Zn 68: 0.59 -0.29 -2.95; O 104: -1.30 -0.44 -2.72; O 105: 2.05 -1.16 -1.97; O 108: 0.46 1.47 3.01; O 112: -3.27 0.41 -1.07; Ga 31: -2.13 1.07 2.52; O 94: -2.58 -2.16 0.87; Ga 26: 1.88 0.33 2.93; O 99: -1.72 -0.68 3.04; In 1: -2.73 2.46 -0.26; In 15: 0.17 3.29 -1.87; O 113: -1.84 2.56 -2.16; O 135: 3.16 1.07 1.88", "atoms": [{"line": "O 1s of atom 142", "is": "a hydroxyl's O", "neighbours_(and_how_many_O_each_metal_has)": "Zn at 2.05 Å (5 O), Zn at 2.08 Å (5 O), In at 2.34 Å (5 O); H at 0.973 Å", "from_the_defect_Å": 0.97, "in_the_perfect_film": "Zn at 2.00 Å (5 O), Zn at 2.02 Å (5 O), Zn at 2.05 Å (4 O), In at 2.18 Å (5 O)", "moved_from_there_Å": 0.87, "initial-state_shift_in_r²SCAN_eV": 0.85, "of_which_the_change_from_the_perfect_film_eV": 1.05, "shift_with_the_hole_eV": {"r²SCAN": 1.46, "LAK": 1.59, "HSE06": 1.49}}, {"line": "In 3d of atom 12", "is": "the most changed metal within 4 Å", "neighbours": "O at 2.03, 2.09, 2.20, 2.24 and 2.34 Å; nearest metal Zn at 2.88 Å", "from_the_defect_Å": 2.65, "in_the_perfect_film": "O at 2.05, 2.12, 2.18, 2.18 and 2.35 Å; nearest metal Zn at 2.90 Å", "moved_from_there_Å": 0.16, "initial-state_shift_in_r²SCAN_eV": 0.68, "of_which_the_change_from_the_perfect_film_eV": 0.25, "shift_with_the_hole_eV": {"r²SCAN": 0.62, "LAK": 0.63, "HSE06": 0.69}}], "other_atoms_within_4_Å": {"columns": "the atom (and its neighbours), its distance from the defect in Å, its initial-state shift in r²SCAN, and the change in that from the perfect film, in eV", "rows": ["O 128 (InGaZn) 2.37 0.07 0.11", "Zn 62 (5 O) 2.48 -0.03 -0.12", "Zn 53 (5 O) 2.60 0.10 0.19", "O 131 (InGaZn) 2.67 0.39 0.09", "O 146 (InGaZn2) 2.81 0.32 0.03", "Zn 48 (4 O) 2.85 0.21 0.07", "Zn 68 (4 O) 3.02 0.27 0.01", "O 104 (Ga2Zn2) 3.04 0.11 0.07", "O 105 (InGaZn) 3.07 0.27 0.00", "O 108 (InGaZn) 3.38 0.05 0.04", "O 112 (In2GaZn) 3.47 0.15 -0.04", "Ga 31 (4 O) 3.47 0.16 0.07", "O 94 (In2Zn2) 3.47 -0.35 0.12", "Ga 26 (4 O) 3.50 -0.30 0.01", "O 99 (In2GaZn, was InGaZn) 3.56 0.14 0.09", "In 1 (5 O) 3.69 0.08 0.08", "In 15 (5 O) 3.79 0.10 0.03", "O 113 (In3Ga) 3.82 0.45 0.04", "O 135 (InGaZn) 3.83 -0.38 0.05"]}, "initial-state_shifts_in_r²SCAN_of_the_cell's_95_O_other_than_a_hydroxyl's": {"mean_change_from_the_perfect_film_of_the_11_within_4_Å_eV": 0.05, "greatest_eV": {"here": 0.83, "at_the_same_sites_in_the_perfect_film": 0.79}, "number_over_+0.8_eV": {"here": 1, "at_the_same_sites_in_the_perfect_film": 0}}, "rough_addition_to_the_shifts_beside_the_defect_if_it_were_alone,_with_no_background_or_free_carriers,_as_a_point_charge_in_the_film's_calculated_static_permittivity_eV": 0.2, "mean_seconds_for_one_hole_on_16_vCPUs,_with_the_last_two_starting_from_r²SCAN's_orbitals": {"the start in PBEsol": 241, "r²SCAN": 414, "LAK": 430, "HSE06": 2488}, "run_times": ["r²SCAN ground state, with core levels and field gradients, in VASP, 2 runs (168 to 169 atoms): 553 to 863 s each on 16 vCPUs (AMD EPYC, Intel Xeon).", "single points with a core hole in r²SCAN, then LAK, then HSE06, in VASP, 2 runs (169 atoms): 3,297 to 3,854 s each on 16 vCPUs (AMD EPYC, Intel Xeon).", "LAK ground state, with core levels and field gradients, in VASP (169 atoms): 491 s on 16 vCPUs (AMD EPYC).", "HSE06 ground state, with core levels and field gradients, in VASP (169 atoms): 3,215 s on 16 vCPUs (AMD EPYC)."]}